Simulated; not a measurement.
{"formula": "V6FeRu", "space_group": "Pm-3", "property": "magnetic ground state among collinear orders", "method": {"name": "r²SCAN", "program": "dft", "known_error": "On metals of V to Ni other than oxides and halides in our tests, it told rightly whether a magnet has a net moment or is an antiferromagnet in 82 of 96, made strong magnets' net moments 14% too large on average, and gave moments to 13 of 22 that have no magnetic order. Its competing phases and elements may have used any of our builds. Put on one zero, their energies agreed within 0.13 meV per atom in nine of ten, but about one magnetic run in fifty ended in another state."}, "notes": ["The moments are spins alone, and a site's is that within a sphere whose radius is about 0.4 of its atom's shortest bond.", "r²SCAN puts the magnetic metals Cr, Fe and Co too low in energy beside many of their compounds, so one that has been made can seem unstable, most of all where that element is among its competing phases.", "Plain r²SCAN's moments in the antiferromagnetic metals that we tested were about right where the measured ones are large, but 1 to 2 μB too high where those are about 2 μB or less. Plain r²SCAN also gives moments, small or large, to many metals that have no magnetic order."], "caution": "Some of these results are doubtful; see the notes after them.", "values": {"magnetic_order": "antiferromagnetic", "kind_of_order_is_decided_in_this_method": true, "net_moment_μB_per_formula_unit": 0.0, "site_moments_μB": {"Fe": [2.01, -2.01]}, "list_of_orders": [{"order": "the ground state's order (spins opposed in all of the Fe–Fe pairs at 4.69 Å)", "energy_meV_per_magnetic_atom": -71}, {"order": "spins opposed in 1/3 of the Fe–Fe pairs at 4.69 Å", "energy_meV_per_magnetic_atom": -37}, {"order": "parallel spins on Fe (1.3 μB on Fe)", "energy_meV_per_magnetic_atom": 0}, {"order": "no moments", "energy_meV_per_magnetic_atom": 22}]}, "structure": {"cell": {"a": 4.701}, "sites": [["V", "6f", 0.2472, 0, 0.5], ["Fe", "1a", 0, 0, 0], ["Ru", "1b", 0.5, 0.5, 0.5]], "relaxed_in": "r²SCAN", "starting_structure": "a calculated one from the Alexandria database"}, "ground_state": {"method": "r²SCAN", "program": "dft", "energy_above_hull_meV_per_atom": 40}, "notes_on_the_results": {"notes": ["By their coarse meshes of k-points, the list's energies can be several meV off.", "Spins are opposed in all of the Fe–Fe pairs at 4.70 Å and in none at 6.65 Å. The spins form alternating (111) layers, 2.7 Å apart.", "This is the lowest state found from 21 collinear starts. The list's distances and energies, per Fe, are from rougher runs with fewer k-points, on the structure relaxed from parallel spins. With the two compared states relaxed and with the full k-points, this state lies 73 meV per Fe below the state whose large Fe spins are parallel."]}}